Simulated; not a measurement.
{"formula": "RuAsSe", "space_group": "P2_1", "property": "point defect", "of": {"defect": "Cl on Se's site", "site": ["Se", "2a", 0.3461, 0.8808, 0.8799]}, "method": {"name": "HSE06 supercell at one k-point, with the atoms held where r²SCAN left them after a search in PBEsol, and corrected for its size", "program": "VASP 6.6.1, with our DFT code for the band gap and the permittivities, and pydefect 0.10.1 for the correction"}, "notes": ["Charges from +1 to −1 were calculated, in a supercell of 72 atoms whose images lie 11.5 Å apart. There, at one mean-value k-point, away from Γ, VASP relaxed eleven defect structures with PBEsol, and then, with r²SCAN, the best at each charge that the defect held. A relaxation stops, often at its first step in the second functional, once it is predicted to gain under 4 meV more in the first or 8 meV in the second, and that gain is counted. One that runs out of steps may have up to 50 meV left. The size correction (after Kumagai and Oba) uses a static permittivity of 23 to 26 by axis. Of two sites it is on the one that is lowest at a charge of +1, by 0.05 eV in PBEsol. Its other charges were started only there, and on another site its levels may differ.", "Only the nearest neighbours are listed, so longer bonds may be left out."], "caution": "Some of these results are doubtful; see the notes after them.", "structure": {"cell": {"a": 6.12, "b": 6.09, "c": 6.201, "beta": 112.98}, "sites": [["Ru", "2a", 0.2243, 0, 0.4571], ["Ru", "2a", 0.2247, 0.4985, 0.9591], ["As", "2a", 0.1553, 0.1397, 0.0737], ["As", "2a", 0.3501, 0.6332, 0.3758], ["Se", "2a", 0.1603, 0.3748, 0.5672], ["Se", "2a", 0.3461, 0.8808, 0.8799]], "relaxed_in": "r²SCAN", "starting_structure": "a calculated one from the Open Quantum Materials Database"}, "values": {"host_band_gap_eV": 1.69, "stable_charges": [1, 0], "further_charges_may_be_stable": true, "transition_levels": [{"charges": "+1/0", "above_valence_band_eV": 1.15, "below_conduction_band_eV": 0.54}]}, "ground_state": {"method": "r²SCAN", "program": "our DFT code", "energy_above_hull_meV_per_atom": 33, "magnetic_order": "none"}, "notes_on_the_results": {"notes": ["VASP then ran HSE06 on two of the defect's structures and on the perfect cell, with the atoms held. Those are the states that were stable in r²SCAN or might become so, and the hybrid hasn't tested any other charge. The valence-band top is the perfect cell's highest level, moved by r²SCAN's step from its k-point to the true top, and the gap of 1.7 eV is HSE06's by our DFT code.", "As the Fermi level rises through the gap, the defect's charge goes from +1 to 0. (+1/0) lies 1.15 eV above the valence-band top and 0.54 eV below the conduction-band bottom. No negative state was found to be stable in the gap.", "Counting from the valence-band top, the study from r²SCAN's energies, in the same gap, has (+1/0) at 1.37 eV.", "At a charge of +1, it has 3 Ru at 2.52 to 2.56 Å and 1 As at 2.73 Å, where Se had 3 Ru at 2.52 to 2.55 Å and 1 As at 2.53 Å. At a charge of 0, with one unpaired electron and 63% of the atoms' spin on two Ru, it has 3 Ru at 2.53 to 2.63 Å and 1 As at 2.69 Å, where Se had 3 Ru at 2.52 to 2.55 Å and 1 As at 2.53 Å.", "This method has missed carriers that trap themselves on low-spin Co in its oxides, so it may miss one on Ru here, and a level near a band edge may in truth be deeper. At a charge of −1 the extra electrons spread widely from each of the search's usual starting structures that settled in PBEsol, whose conduction band lies too low. So four distorted starting structures were relaxed again at a k-point where that band lies 0.23 eV higher. None gave a settled structure with those electrons localised in the gap. A DX centre isn't ruled out.", "The remaining notes are on the crystal's structure and ground state.", "The crystal lies 33 meV per atom above another structure of this formula, one from our own calculations in space group P2_1/c.", "At its size, the gap in r²SCAN is typically 20 to 40% too narrow, by our tests, and can be under half the real one."], "on_the_method": {"known_error": "Twenty donors' levels were 0.13 eV from measured ones on average, but the eight deeper than 0.1 eV were 0.3 off and the worst 1.2."}}, "run_times": {"this_property": ["Our DFT code, r²SCAN single point (12 atoms, 48 k-points): 19 s on 4 vCPUs (Intel Xeon).", "Our DFT code, HSE06 single point with band energies (12 atoms, 72 k-points, bands at 6 k-points): 4.7 min on 16 vCPUs (Intel Xeon).", "Our DFT code, r²SCAN single point with band energies (12 atoms, 96 k-points, bands at 4 k-points): 29 s on 4 vCPUs (Intel Xeon).", "Our DFT code, r²SCAN DFPT Γ-point phonons, permittivity and Born charges with their ground state (12 atoms, 5×5×5 k-mesh, further k-points of its own for the field's response): 3.1 min on 16 vCPUs (Intel Xeon).", "pydefect, finite-size charge corrections, 12 runs: 2 to 5 s each on 4 vCPUs, summing to 34 s.", "Its runs, timed or not, include those on the perfect crystal, and the semilocal search for the defect's structures."]}}